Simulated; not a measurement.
{"formula": "Ba5(BO3)3(CN)", "space_group": "C222_1", "property": "large polarons", "method": {"name": "r²SCAN, by Fröhlich's model and Feynman's solution of it, from the band masses, the Born charges and the vibrations at Γ", "program": "dft", "known_error": "In our tests on six simple semiconductors and halides, the electrons' coupling lay within 20% of the value that follows from measurements in five (listed by Devreese, arXiv:cond-mat/0004497) and was half of it in CuCl (whose measured phonon we took from memory), and holes, edges of d or f bands and compounds of Pb, Bi or Po weren't tested."}, "notes": ["Masses are in electron masses, at the polar phonons' energy from each band edge, and α is the Fröhlich coupling. The model leaves out short-range forces, which can trap a carrier whatever its α.", "Here k is in the reciprocal vectors of the cell that is given.", "The remaining notes are on the crystal's structure and ground state.", "The gap in r²SCAN is typically 20 to 30% too narrow, by our tests."], "values": {"electron_frohlich_coupling": 17.1, "electron_polaron_binding_meV": null, "electron_polaron_mass_m_e": null, "hole_frohlich_coupling": 7.95, "hole_polaron_binding_meV": null, "hole_polaron_mass_m_e": null, "mean_longitudinal_polar_phonon_meV": 41}, "structure": {"cell": {"a": 10.475, "b": 14.746, "c": 8.013}, "sites": [["Ba", "4a", 0.2412, 0, 0], ["Ba", "4b", 0, 0.3609, 0.25], ["Ba", "4b", 0, 0.6449, 0.25], ["Ba", "8c", 0.1361, 0.1282, 0.434], ["B", "4a", 0.6268, 0, 0], ["B", "8c", 0.1948, 0.2102, 0.0306], ["C", "4b", 0, 0.8835, 0.25], ["O", "4a", 0.494, 0, 0], ["O", "8c", 0.1209, 0.1484, 0.117], ["O", "8c", 0.1448, 0.2941, 0.9912], ["O", "8c", 0.1799, 0.3119, 0.488], ["O", "8c", 0.1909, 0.4984, 0.1511], ["N", "4b", 0, 0.9629, 0.25]], "relaxed_in": "r²SCAN", "starting_structure": "a calculated one from the Materials Project"}, "ground_state": {"method": "r²SCAN", "program": "dft", "energy_above_hull_meV_per_atom": 20, "magnetic_order": "none"}, "notes_on_the_results": {"notes": ["ε∞ is 3.08 and ε₀ is 11.7, and 1/ε∞ − 1/ε₀, as a mean over directions, is 0.239. The longitudinal polar modes that screen most lie between 21 and 155 meV. One mean stands for them only roughly.", "Electrons, at a point near k = (0.05, 1, 0.2): the conductivity mass is 16, and α uses ⟨√m⟩² = 14. Summed over the polar modes, α is 17.14, and with a mean phonon of 41 meV the length √(ħ/2mω) is 2.5 Å. The polaron is bound by 1410 meV, and its mass is 32000. With the band's anisotropy, the coupling adds to the polaron's mass, to first order, as α = 21.81 would in a round band. By direction and band, the masses run from about 5.6 to 43 or more, so one mass stands for them only roughly. The polaron's binding and mass count as no value, since so strongly coupled a carrier may well trap itself and hop, which a large polaron's model doesn't describe. Many carriers would lie further from the edge than the band was followed, so the conductivity mass and the polaron's mass are rough.", "Holes, at the zone-boundary point k = (0, 1, 0): the conductivity mass is 2.9, and α uses ⟨√m⟩² = 2.9. Summed over the polar modes, α is 7.95, and with a mean phonon of 40 meV the length √(ħ/2mω) is 5.7 Å. The polaron is bound by 389 meV, and its mass is 110. With the band's anisotropy, the coupling adds to the polaron's mass, to first order, as α = 8.90 would in a round band. By direction and band, the masses run from about 1.5 to 6.8 or more, so one mass stands for them only roughly. The polaron's binding and mass count as no value, since so strongly coupled a carrier may well trap itself and hop, which a large polaron's model doesn't describe.", "Each band within 0.12 eV of an edge is calculated out to 0.4 Å⁻¹ from it, and interpolated smoothly between the calculated directions. The conductivity mass is from the carriers' mean squared speed in those bands, by Boltzmann's weights. Their kT is set to two fifths of the phonons' energy, so that a parabolic band's current would be carried at that energy.", "For the coupling and the range of masses, a band is taken as a parabola in each direction, which understates α and the polaron's mass where it flattens further out. Where it doesn't reach the phonons' energy, the parabola is fitted where it comes nearest to that, and is rough. In the coupling, a split-off band counts by its Boltzmann factor at 300 K, or is left out if it's over 0.04 eV away and flat in some direction. A polaron's mass is the conductivity mass times the factor that Feynman's whole solution gives for the ellipsoid that best fits its band."]}, "run_times": {"this_property": ["r²SCAN DFPT Γ-point phonons, permittivity and Born charges with their ground state (38 atoms, 3×3×3 k-mesh, further k-points of its own for the field's response): 4.8 min on 16 vCPUs (AMD EPYC).", "r²SCAN single point with band energies, 2 runs (38 atoms, 3×3×3 k-mesh): 48 s (bands at 56 k-points) and 1.9 min (bands at 197 k-points) on 16 vCPUs (AMD EPYC).", "r²SCAN single point with band energies (38 atoms, 3×3×3 k-mesh, bands at 1 k-point): 29 s on 4 vCPUs (AMD EPYC).", "Together these used 2.0 vCPU-hours."]}}